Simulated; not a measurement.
{"formula": "CuGaTe2", "space_group": "R3m", "property": "orbital make-up of the electronic states", "method": {"name": "r²SCAN+rVV10, with Löwdin's projections of the states", "program": "our DFT code", "known_error": "In our tests on 61 crystals, our DFT code and VASP agreed within 0.05 eV on a centre and 1 point on a share nine times in ten, but another choice of orbitals often changes a share by 10 to 60% of itself, and typically moves a centre by 0.1 eV, or by 0.3 for an early metal's d and 0.7 for a metal's p."}, "notes": ["Our DFT code projects the states on free atoms' orbitals, made orthogonal by Löwdin's method, and our own script averages over energy, so counts and shares are approximate.", "A shell's centre is the mean energy of the middle 80% of its filled states, over all its element's atoms, and its marks are the means around their 10% and 90% points. Its count includes its share of the bonds, so a formally empty shell has one too.", "Energies are from the Fermi level, and states are counted down to −12 eV, or −17 for Ga 4s, Ga 4p, Te 5s and Te 5p. A shell may have gaps between its marks, so its centre is a mean and needn't be a level. Weight in a distant band can pull a mark far out, and the centre too.", "Densities of states are of both spins, and are converged to about 5%, except beside narrow peaks and in dips. Those at the Fermi level are averaged over about 0.1 eV, so beside a steep edge they take in its tail.", "The rest of the states lies in shells that aren't named, such as most elements' outer s, or in no orbital, as between the atoms. Most metals' empty p shells aren't projected on, so their neighbours' counts and shares take in part of that weight.", "These states are calculated without spin–orbit coupling, which would split Te 5p.", "The remaining notes are on the crystal's structure and ground state.", "r²SCAN+rVV10 puts Cu's and Ag's filled d levels too high, so such a compound's gap is typically 0.6 to 1.1 eV too narrow, and can close."], "structure": {"cell": {"a": 4.258, "c": 20.685}, "sites": [["Cu", "3a", 0, 0, 0], ["Ga", "3a", 0, 0, 0.4849], ["Te", "3a", 0, 0, 0.3617], ["Te", "3a", 0, 0, 0.8743]], "relaxed_in": "r²SCAN+rVV10", "starting_structure": "a calculated one from the Materials Project"}, "values": {"filled_shells": {"Cu 3d": {"electrons_per_atom": 9.8, "centre_eV": -2.72, "lower_mark_eV": -4.0, "upper_mark_eV": -1.6}, "Ga 4s": {"electrons_per_atom": 1.2, "centre_eV": -7.73, "lower_mark_eV": -12.8, "upper_mark_eV": -3.7}, "Ga 4p": {"electrons_per_atom": 1.8, "centre_eV": null, "lower_mark_eV": null, "upper_mark_eV": -2.3}, "Te 5s": {"electrons_per_atom": 1.7, "centre_eV": -12.24, "lower_mark_eV": -13.3, "upper_mark_eV": -7.9}, "Te 5p": {"electrons_per_atom": 4.4, "centre_eV": -3.82, "lower_mark_eV": -6.5, "upper_mark_eV": -1.3}}, "states_at_the_fermi_level_per_eV_per_atom": 0.14, "mean_states_per_eV_per_atom_in_ranges_from_the_fermi_level": {"−1.5 to 0 eV": 0.36, "−0.3 to 0 eV": 0.15, "0 to 0.3 eV": 0.13, "0 to 1.5 eV": 0.32}, "shares_at_the_fermi_level_percent": {"Te 5p": 51, "Cu 3d": 20, "Ga 4s": 13, "Ga 4p": 7, "Te 5s": 4, "the rest": 5}, "states_at_the_fermi_level_per_eV_per_atom_of_its_element": {"Cu 3d": 0.11, "Ga 4s": 0.073, "Ga 4p": 0.042, "Te 5s": 0.01, "Te 5p": 0.14}}, "ground_state": {"method": "r²SCAN+rVV10", "program": "our DFT code", "energy_above_hull_meV_per_atom": 61, "magnetic_order": "none"}, "notes_on_the_results": {"notes": ["Part of Ga 4p lies far down, among the s bands, which pull its lower mark down to −12.6 eV, and can pull its centre too, which comes out at −5.68 eV, so neither is given as a value.", "Within 1.5 eV of the Fermi level the density of states, per eV and atom and averaged over about 0.1 eV, is highest (0.82) at the lower end of that range. Within 1.5 eV of the Fermi level it is lowest (0.12) at +0.05 eV.", "The remaining notes are on the crystal's structure and ground state.", "The crystal lies 61 meV per atom above another structure of this formula, a measured one (COD 1542204) in space group I-42d."]}, "run_times": {"this_property": ["Our DFT code, r²SCAN+rVV10 single point with density of states (4 atoms, 10×10×10 k-mesh, 18×18×18 k-mesh for the density of states): 20 s on 16 vCPUs (AMD EPYC)."]}}